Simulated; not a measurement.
{"defect": "a vacancy of N", "passivant": "H", "place": "4.0 Å into the Al₀.₂₅Ga₀.₇₅N from interface 1, the Ga face, (0001), of Al₀.₂₅Ga₀.₇₅N under Al₂O₃", "stack": "Al₂O₃ on Al₀.₂₅Ga₀.₇₅N(0001)", "series": ["the passivants of one N vacancy (at N92, a vacancy of N) in a stack of Al₂O₃ on Al₀.₂₅Ga₀.₇₅N(0001), by the passivant", "H at the N vacancy of Al₀.₂₅Ga₀.₇₅N in a stack of Al₂O₃ on Al₀.₂₅Ga₀.₇₅N(0001), by its depth at interface 1, the Ga face, (0001), of Al₀.₂₅Ga₀.₇₅N under Al₂O₃"], "model": "The clean cell has 285 atoms and is 11.5 × 11.5 Å in the plane. It repeats 13 Å of Al₀.₂₅Ga₀.₇₅N and 11 Å of amorphous Al₂O₃, with no vacuum. The cell is a periodic stack of 13 Å of Al₀.₂₅Ga₀.₇₅N(0001), at GaN's r²SCAN lattice in the plane, and 11 Å of amorphous Al₂O₃, of about 3.2 g/cm³. The alloy's Al atoms lie at random, while its band edges are those of an ordered crystal. The channel's two faces have 12 N–Al, 10 Ga–O, 4 Al–O, 3 N–H and 1 Ga–H bonds. The film has just enough oxygen to close every shell. The learned potentials NEP89 and PET-MAD melted the film and cooled it over about 110 ps, with restraints that kept the faces' chosen bonds, the layers and a small dipole, and hindered its crystallising. It was chosen from several such quenches for a clean gap and a weak field in the channel, in r²SCAN, as Al₂O₃ on GaN(0001), whose elements were then changed. r²SCAN made and undid 24 defects in it, to let it settle, and relaxed its atoms and its period. A real interface has many local structures, and this is only one model. The disorder of so small a cell leaves a built-in field of about 0.6 V/nm in the film, in HSE06, which shifts its levels with depth. The Al₂O₃ has partly ordered, following the crystal, with its O in five planes, so it is no true glass, though its band edges are taken as the glass's.", "method": "Plane-wave PAW DFT in our DFT code, with waves that fade out about a cutoff of 510 eV and end at 561, the one k-point (¼, ¼, ¼) and 0.01 eV of Gaussian smearing. The meta-GGA r²SCAN and the screened hybrid HSE06 each relaxed all the atoms, at a fixed lattice. The learned potential PET-MAD, which knows no charge, relaxed 86 starts of the bare defect and 40 with the passivant, and proposed their forms. Rough neutral single points, and then the relaxed states' orbitals, suggested which charges could be stable with the Fermi level between about -0.2 and 4.0 eV on HSE06's scale below. No charge past ±4 was tried, nor past ±2 in a cell that differs from the clean one only by an O atom or an added H. r²SCAN relaxed the likeliest forms, and any that were built by rule, with the charge +3, +2, +1, 0, −1, −2, −3 or −4 when bare and +4, +3, +2, +1, 0, −1 or −2 with the passivant. In each charge that the bare defect or the passivated one held, it also relaxed any new form among the lowest two that another learned potential found from those forms and 32 or more distortions. For the bare and the passivated defect that search had two rounds, whose starts and forms are counted together, repeats included. The second had more and other distortions, and handed up to twice as many forms to r²SCAN. Since the first binding energies suggested that the two cells had settled differently, each was then also started from the other's stable states, with the passivant taken out or put in as ions. HSE06 relaxed the lowest of them, and further starts. Each charge's lowest state was then solved again with a free spin and a search for lower electronic states. A charge counts only if it stays at the defect, and its periodic images are removed by this study's own solution of Komsa and Pasquarello's model for layered dielectrics. The single points are only of the charges that HSE06 holds. So small a cell can't show a shallow level. A layer's band edges are calculated apart, in the same functional on a k-mesh, and lined up by the potential at its inner atoms. They are the bulk material's, and lack a thin layer's confinement, though a monolayer's are those of the lone sheet. A crystal's have r²SCAN's shift from spin–orbit coupling, which nothing else has, and a glass's lie in the tails of its bands. No energy has vibrations or temperature.", "known_errors": "Against 10 measured activation energies of H₂'s reaction with dangling bonds and of the H's loss, with zero-point terms, HSE06 was 0.35 eV off on average (16% of their size). That missed our marks, but beat predicting no change between like cases. The others' mean misses were: HISS 0.36 eV (17%), r²SCAN 0.39 eV (18%). At the Si and Ge of a channel, its barriers counted from H₂ in the gas were on average 0.33 eV too low (21%), and its energies to free an H atom 0.48 eV too high (18%). Some of the measured barriers count from H₂ dissolved in the oxide, which could move that first error by 0.1 eV (6%) either way. Those are all in Si, SiGe, SiC or SiO₂, and no other material's, passivant's or step's energy was checked. r²SCAN's anharmonic X–H stretches were on average 2.6% from 12 measured ones, some of them on free surfaces. That failed our check, as it did no better between like cases than predicting no change. Against 10 measured levels of dangling bonds at Si and SiC under SiO₂, HSE06 was 0.58 eV off on average (28% of the gap). That failed our check, as it did no better between like cases than predicting no change. On Si its +1/0 levels were on average 0.31 eV too low (28%), and its 0/−1 levels 0.13 eV too high (12%). On SiC those of a C adatom over a second-layer C, which may not be the measured centre, were 2.01 eV too high (62%). On the hollow site, which was tried afterwards, its +1/0 level was 0.43 eV too low (13%), and its 0/−1 level 0.92 eV too high (28%). Against 46 measured levels of main-group defects in bulk crystals, placed in the middle of such stacks' channels, HSE06 gave a value for 43, and was 0.13 eV off on average (7% of the gap). That missed our marks, but beat predicting no change between like cases. Against 24 measured levels of transition metals placed likewise, HSE06 was 0.18 eV off on average (13% of the gap). That passed our check. Against 9 measured levels in insulators, which are less surely assigned, HSE06 gave a value for 7, and was 0.54 eV off on average (8% of the insulator's calculated gap), mostly too low. That missed our marks, but beat predicting no change between like cases. Against 36 measured valence offsets at insulators, HSE06 was 0.73 eV off on average (36% of their size), mostly too low. That missed our marks, but beat predicting no change between like cases. HSE06's isotropic hyperfine couplings were a median of 22% from 9 measured ones. That missed our marks, but beat predicting no change between like cases. This stack's HSE06 barrier for holes from Al₀.₂₅Ga₀.₇₅N into amorphous Al₂O₃, at its (0001) face, is 0.77 eV (77%) under the median of 2 laboratories' measurements. This stack's HSE06 barrier for electrons from Al₀.₂₅Ga₀.₇₅N into amorphous Al₂O₃, at its (0001) face, is 0.64 eV (30%) under one laboratory's measurement. A 4×4 k-mesh moved r²SCAN's formation energies of seven defects by up to 0.03 eV (about 1%) in a stack on Si that is 12 Å wide, and a Si vacancy's by 0.18 eV (about 5%) in one of 11 Å. The search for forms had one round unless the method says two, and it can miss a lower one, above all in a glass. After one round, a harder search put some charge over 0.1 eV lower in r²SCAN in 18 of 70 random defects, by 0.55 eV on average (19% of those formation energies) and up to 1.3. After two, a third round did so in 8 of 50 others, by 0.47 eV on average (23% of those formation energies) and up to 1.0. A state with fewer than two unpaired electrons had our DFT code's light search for lower electronic states, and its standard one lowered none of 180 such states. In 139 defects, VASP's r²SCAN levels on the same structures differed by 0.02 eV on average (0.8% of the first layer's HSE06 gap). In 73 cases drawn at random, a wider search from another seed found a passivated form over 0.1 eV lower in r²SCAN for 21, by up to 3.44 eV (74% of its binding energy). In 69 cases, VASP's r²SCAN binding energy on the same structures differed by 0.03 eV on average (0.5%).", "notes": ["In HSE06's charge +4 the passivant has left the vacancy's neighbours, and bonds only to N103. That charge's energies and levels are those of the open vacancy with the passivant beside it.", "In HSE06's charge +3 the passivant has left the vacancy's neighbours, and bonds only to N103. That charge's energies and levels are those of the open vacancy with the passivant beside it.", "In HSE06's charge +2 the passivant is beyond a covalent bond's length from every atom of the stack.", "The lone interstitial: In HSE06's charge +1 it brings the new bonds Ga46–H286 and N61–H286. In HSE06's charge −1 it brings the new bonds Al47–H286, Ga48–H286 and Ga52–H286.", "With the passivant: In HSE06 these atoms have left their sites in the clean stack, by up to 1.7 Å: in charge 0, −1 and −2, H286. The energies and levels of such a charge include that rearrangement.", "With the passivant: In charge −2 it lies 3.0 Å into the Al₀.₂₅Ga₀.₇₅N from interface 1, the Ga face, (0001), of Al₀.₂₅Ga₀.₇₅N under Al₂O₃.", "With the passivant: At a level outside the gap of Al₀.₂₅Ga₀.₇₅N, one of the two charges would in time give its carrier to those bands. It stays at the defect here, since this thin cell's gap is wider or its own atoms hold it."], "conventions": "Edges, levels and orbitals count from each functional's own valence edge of Al₀.₂₅Ga₀.₇₅N, where that layer comes nearest to the bare defect, though a lone interstitial inside that layer counts from the edge at its own place. A built-in field makes that edge vary with depth, which moves any energy that changes the charge. A binding energy is what it takes to remove the passivant, and a reaction energy is negative where passivation gives energy off. An energy at an edge or at mid-gap has the Fermi level there in Al₀.₂₅Ga₀.₇₅N, and each defect in its lowest held charge. Atoms keep their numbers in the clean stack, added ones follow those, and z runs across the layers. Each near atom is at its periodic image nearest the defect, so a bond may cross the cell's edge. An IAO charge is an atom's charge in our DFT code's intrinsic atomic orbitals.", "band_edges_eV": {"HSE06": {"Al₀.₂₅Ga₀.₇₅N": {"valence": 0.0, "conduction": 3.71}, "amorphous Al₂O₃": {"valence": -0.21, "conduction": 5.23}}, "HISS": {"Al₀.₂₅Ga₀.₇₅N": {"valence": 0.0, "conduction": 4.6}, "amorphous Al₂O₃": {"valence": -0.44, "conduction": 6.07}}, "TASK": {"Al₀.₂₅Ga₀.₇₅N": {"valence": 0.0, "conduction": 3.67}, "amorphous Al₂O₃": {"valence": -0.05, "conduction": 6.06}}, "r²SCAN": {"Al₀.₂₅Ga₀.₇₅N": {"valence": 0.0, "conduction": 2.89}, "amorphous Al₂O₃": {"valence": 0.04, "conduction": 4.41}}, "G₀W₀ from HSE06, in the bulk crystal, on HSE06's scale, with no like correction to the defect's levels": {"known_error": "G₀W₀'s edges aren't shown to be better than the hybrids'. It has no vertex terms or vibrations, its gap of Si is 1.41 eV, or 26% over the 1.12 measured at room temperature, and a start from r²SCAN made seven crystals' gaps 6 to 15% narrower.", "Al₀.₂₅Ga₀.₇₅N": {"valence": -0.83, "conduction": 3.65}}}, "binding_energy_eV": {"against a free H atom": {"with both in charge +3": {"HSE06": 1.92, "HISS": 1.93}, "with both in charge +2": {"HSE06": 3.5, "HISS": 3.61, "r²SCAN": 3.56}, "with both in charge +1": {"HSE06": 1.56, "HISS": 1.63, "r²SCAN": 1.73}, "with both in charge 0": {"HSE06": 2.91, "HISS": 3.03, "r²SCAN": 2.95}, "with both in charge −1": {"HSE06": 2.53, "HISS": 2.64, "r²SCAN": 2.66}, "at the valence edge": {"HSE06": 2.88, "HISS": 2.79, "r²SCAN": 3.55}, "at mid-gap": {"HSE06": 2.24, "HISS": 2.36, "r²SCAN": 2.18}, "at the conduction edge": {"HSE06": 2.76, "HISS": 2.64, "r²SCAN": 2.95}}, "against interstitial H, as found at one place 5.0 Å into the Al₀.₂₅Ga₀.₇₅N": {"at the valence edge, where HSE06 gives that the charge +1": {"HSE06": -0.16, "r²SCAN": 1.03}, "at mid-gap, where HSE06 gives that the charge +1": {"HSE06": 1.05, "r²SCAN": 1.11}, "at the conduction edge, where HSE06 gives that the charge −1": {"HSE06": 1.79, "r²SCAN": 2.14}}}, "reaction_energy_at_mid-gap_eV": {"exchanging atoms with H₂ molecules": {"HSE06": 0.03, "HISS": -0.1, "r²SCAN": 0.15}}, "effect on the gap of Al₀.₂₅Ga₀.₇₅N": {"bare, it has a deep level in the gap; with the passivant, it has a deep level in the gap": ["HSE06", "TASK", "r²SCAN"], "bare, it has a deep level in the gap; with the passivant, it has a deep level in the gap, but in charge +4 the passivant has left the vacancy": ["HISS"]}, "lowest_held_charges_as_the_Fermi_level_rises_through_that_gap": {"bare": {"HSE06": ["+3", "+1", "0", "−1"], "HISS": ["+3", "+2", "+1", "0", "−1"], "TASK": ["+3", "+1", "0", "−1"], "r²SCAN": ["+3", "+2", "+1", "0"]}, "passivated": {"HSE06": ["+2", "0"], "HISS": ["+4", "+2", "0", "−1"], "TASK": ["+2", "0", "−1"], "r²SCAN": ["+2", "0"]}}, "charge_transition_levels_eV": {"bare": {"+3/+2, which are never the lowest together in HSE06": {"HSE06": 0.62, "HISS": 1.04, "TASK": 0.07, "r²SCAN": 0.01}, "+3/+1": {"HSE06": 0.61, "HISS": 1.04, "TASK": 0.0, "r²SCAN": 0.04}, "+2/+1, which are never the lowest together in HSE06": {"HSE06": 0.6, "HISS": 1.05, "TASK": -0.06, "r²SCAN": 0.07}, "+1/0": {"HSE06": 3.32, "HISS": 3.86, "TASK": 2.92, "r²SCAN": 2.65}, "0/−1": {"HSE06": 3.56, "HISS": 4.12, "TASK": 3.18, "r²SCAN": 3.0}}, "passivated": {"+4/+3, which are never the lowest together in HSE06": {"HSE06": 0.46, "HISS": 0.87, "TASK": -0.11}, "+4/+2": {"HSE06": -0.25, "HISS": 0.11, "TASK": -1.09}, "+3/+2, which are never the lowest together in HSE06": {"HSE06": -0.96, "HISS": -0.65, "TASK": -2.08}, "+2/+1, which are never the lowest together in HSE06": {"HSE06": 2.53, "HISS": 3.03, "TASK": 2.17, "r²SCAN": 1.89}, "+2/0": {"HSE06": 2.25, "HISS": 2.74, "TASK": 1.84, "r²SCAN": 1.66}, "+1/0, which are never the lowest together in HSE06": {"HSE06": 1.97, "HISS": 2.46, "TASK": 1.5, "r²SCAN": 1.43}, "0/−1": {"HSE06": 3.95, "HISS": 4.52, "TASK": 3.64, "r²SCAN": 3.3}, "−1/−2": {"HSE06": 4.04, "HISS": 4.62, "TASK": 3.68, "r²SCAN": 3.48}}}, "agreement_of_the_functionals": {"spread_of_the_binding_energy_at_mid-gap": "0.18 eV, or 8% of HSE06's binding energy", "all_give_the_reaction_with_the_elements_one_sign": false}, "bare_at_mid-gap_in_HSE06": [{"charge": "+1", "net_spin_moment_mu_B": 0, "atoms": [{"atom": "Al108", "bonds_angstrom": {"N96": 1.852, "N93": 1.871, "N123": 1.878}, "bond_angles_degrees": [110.4, 111.3, 113.7], "iao_charge": 0.95, "iao_charge_in_the_clean_stack": 1.08}, {"atom": "Al106", "bonds_angstrom": {"N91": 1.847, "N103": 1.873, "N121": 1.894}, "bond_angles_degrees": [112.9, 114.0, 114.4], "iao_charge": 0.98, "iao_charge_in_the_clean_stack": 1.08}, {"atom": "Ga107", "bonds_angstrom": {"N98": 1.95, "N95": 1.952, "N122": 1.974}, "bond_angles_degrees": [107.6, 108.0, 109.6], "iao_charge": 0.61, "iao_charge_in_the_clean_stack": 0.85}, {"atom": "Ga77", "bonds_angstrom": {"N63": 1.929, "N61": 1.932, "N62": 1.936}, "bond_angles_degrees": [109.7, 111.4, 111.8], "iao_charge": 0.68, "iao_charge_in_the_clean_stack": 0.85}], "distances_across_the_defect_angstrom": {"Ga107–Ga77": 3.1, "Al108–Ga107": 3.2, "Al106–Ga107": 3.25, "Al108–Ga77": 3.25, "Al106–Ga77": 3.38, "Al108–Al106": 3.45}, "largest_move_of_a_host_atom_angstrom": {"within 5 Å": 0.17, "beyond": 0.04}, "localised_orbitals": [{"eV": -0.08, "spin": "both", "filling": 1.0, "share_on_the_near_atoms": 0.79, "largest_shares": {"Ga107": 0.15, "Ga77": 0.11, "Al108": 0.1, "Al106": 0.09}}, {"eV": 3.79, "spin": "both", "filling": 0.0, "share_on_the_near_atoms": 0.75, "largest_shares": {"Ga77": 0.23, "Al106": 0.11, "Ga107": 0.08, "N63": 0.05}}, {"eV": 4.04, "spin": "both", "filling": 0.0, "share_on_the_near_atoms": 0.57, "largest_shares": {"Ga107": 0.14, "Al106": 0.08, "Al108": 0.08, "Ga77": 0.04}}, {"eV": 4.07, "spin": "both", "filling": 0.0, "share_on_the_near_atoms": 0.56, "largest_shares": {"Al108": 0.12, "Ga107": 0.1, "Al106": 0.09, "Ga77": 0.05}}], "included_correction_for_periodic_images_eV": 0.12}], "passivated_in_HSE06": [{"charge": "+4", "net_spin_moment_mu_B": 0, "atoms": [{"atom": "H286", "bonds_angstrom": {"N103": 1.015}, "iao_charge": 0.27}, {"atom": "Al88", "bonds_angstrom": {"N70": 1.833, "N73": 1.838, "N61": 1.859, "N43": 2.106}, "bond_angles_degrees": [96.8, 97.8, 97.8, 117.2, 117.6, 120.2], "iao_charge": 1.09, "iao_charge_in_the_clean_stack": 1.08}, {"atom": "N103", "bonds_angstrom": {"H286": 1.015, "Al106": 1.842, "Al115": 1.949, "Ga118": 1.987}, "bond_angles_degrees": [100.1, 101.5, 107.9, 110.0, 114.6, 122.8], "iao_charge": -0.9, "iao_charge_in_the_clean_stack": -1.01}], "new_bonds_angstrom": {"N43–Al88": 2.11, "N103–H286": 1.01}, "broken_bonds_angstrom": {"Al88–N103": 3.1}, "largest_move_of_a_host_atom_angstrom": {"within 5 Å": 0.94, "beyond": 0.44}, "localised_orbitals": [{"eV": 1.41, "spin": "both", "filling": 0.0, "share_on_the_near_atoms": 0.32, "largest_shares": {"Ga107": 0.18, "Al108": 0.14, "Al106": 0.11, "Ga77": 0.1}}], "included_correction_for_periodic_images_eV": 1.54}, {"charge": "+3", "net_spin_moment_mu_B": 1, "atoms": [{"atom": "H286", "bonds_angstrom": {"N103": 1.013}, "iao_charge": 0.26}, {"atom": "Al88", "bonds_angstrom": {"N70": 1.834, "N73": 1.84, "N61": 1.861, "N43": 2.106}, "bond_angles_degrees": [96.9, 97.8, 97.8, 117.5, 117.7, 119.8], "iao_charge": 1.09, "iao_charge_in_the_clean_stack": 1.08}, {"atom": "N103", "bonds_angstrom": {"H286": 1.013, "Al106": 1.861, "Al115": 1.942, "Ga118": 1.983}, "bond_angles_degrees": [100.5, 106.0, 107.6, 110.5, 112.5, 119.5], "iao_charge": -0.9, "iao_charge_in_the_clean_stack": -1.01}], "new_bonds_angstrom": {"N43–Al88": 2.11, "N103–H286": 1.01}, "broken_bonds_angstrom": {"Al88–N103": 3.1}, "largest_move_of_a_host_atom_angstrom": {"within 5 Å": 0.94, "beyond": 0.11}, "hirshfeld_spins": {"Ga107": 0.17, "Al108": 0.15, "Al106": 0.14, "Ga77": 0.11}, "hyperfine_couplings_MHz": [{"atom": "Ga107", "isotope": "Ga-69", "isotropic": 77.2, "principal_values": [42.6, 42.7, 146.2]}, {"atom": "Al108", "isotope": "Al-27", "isotropic": 24.0, "principal_values": [14.6, 14.8, 42.5]}, {"atom": "Al106", "isotope": "Al-27", "isotropic": 24.1, "principal_values": [15.2, 15.3, 41.7]}, {"atom": "Ga77", "isotope": "Ga-69", "isotropic": -14.7, "principal_values": [-31.8, -31.6, 19.1]}], "localised_orbitals": [{"eV": -0.34, "spin": "up", "filling": 1.0, "share_on_the_near_atoms": 0.33, "largest_shares": {"Ga107": 0.16, "Al108": 0.13, "Al106": 0.12, "Ga77": 0.09}}, {"eV": 1.21, "spin": "down", "filling": 0.0, "share_on_the_near_atoms": 0.35, "largest_shares": {"Ga107": 0.18, "Al108": 0.13, "Al106": 0.12, "Ga77": 0.12}}], "included_correction_for_periodic_images_eV": 0.88}, {"charge": "+2", "net_spin_moment_mu_B": 0, "atoms": [{"atom": "H286", "bonds_angstrom": {}, "iao_charge": -0.21}], "largest_move_of_a_host_atom_angstrom": {"within 5 Å": 0.44, "beyond": 0.08}, "localised_orbitals": [{"eV": 3.55, "spin": "both", "filling": 0.0, "share_on_the_near_atoms": 0.73, "largest_shares": {"H286": 0.2, "Ga107": 0.16, "Al106": 0.06, "N95": 0.05}}], "included_correction_for_periodic_images_eV": 0.43, "near_atoms_angstrom": {"H286": [0.74, -0.62, -0.61], "Al106": [-1.18, -1.26, -0.06], "Al108": [1.31, 1.24, -0.17], "N121": [-1.01, -1.2, 1.8], "N123": [1.34, 1.09, 1.68], "N103": [-2.28, 0.01, -0.85], "N93": [-0.06, 2.32, -0.8], "Ga137": [0.77, -0.65, 2.39], "Ga118": [-1.89, 1.84, -0.19], "Ga107": [2.25, -2.12, -0.12], "N133": [-1.91, 1.81, 1.77], "Ga138": [-0.09, 2.33, 2.2], "N91": [-1.35, -2.94, -0.8], "Al148": [-2.35, 0.06, 2.37], "N122": [2.05, -1.99, 1.77], "Ga77": [0.8, -0.7, -3.21], "N96": [2.96, 1.6, -0.9]}}, {"charge": "+1", "net_spin_moment_mu_B": 1, "atoms": [{"atom": "H286", "bonds_angstrom": {"Al106": 1.751, "Al108": 1.783}, "bond_angles_degrees": [150.6], "iao_charge": -0.22}], "new_bonds_angstrom": {"Al106–H286": 1.75, "Al108–H286": 1.78}, "largest_move_of_a_host_atom_angstrom": {"within 5 Å": 0.24, "beyond": 0.08}, "hirshfeld_spins": {"Ga107": 0.22, "Ga77": 0.21, "N62": 0.07, "H286": 0.07}, "hyperfine_couplings_MHz": [{"atom": "Ga107", "isotope": "Ga-69", "isotropic": 747.4, "principal_values": [689.7, 692.7, 860.0]}, {"atom": "Ga77", "isotope": "Ga-69", "isotropic": 590.2, "principal_values": [534.2, 535.2, 701.2]}, {"atom": "H286", "isotope": "H-1", "isotropic": 131.6, "principal_values": [123.2, 126.7, 144.8]}, {"atom": "N62", "isotope": "N-14", "isotropic": 18.0, "principal_values": [14.2, 14.3, 25.6]}], "localised_orbitals": [{"eV": 1.42, "spin": "up", "filling": 1.0, "share_on_the_near_atoms": 0.7, "largest_shares": {"Ga77": 0.19, "Ga107": 0.19, "H286": 0.16, "N62": 0.07}}, {"eV": 2.99, "spin": "down", "filling": 0.0, "share_on_the_near_atoms": 0.69, "largest_shares": {"Ga107": 0.19, "Ga77": 0.19, "H286": 0.15, "N62": 0.06}}], "included_correction_for_periodic_images_eV": 0.11}, {"charge": "0", "net_spin_moment_mu_B": 0, "atoms": [{"atom": "H286", "bonds_angstrom": {"Al106": 1.653, "Al108": 1.706}, "bond_angles_degrees": [173.0], "iao_charge": -0.27}], "new_bonds_angstrom": {"Ga77–Ga107": 2.75, "Al106–H286": 1.65, "Al108–H286": 1.71}, "largest_move_of_a_host_atom_angstrom": {"within 5 Å": 0.25, "beyond": 0.07}, "localised_orbitals": [{"eV": 1.11, "spin": "both", "filling": 1.0, "share_on_the_near_atoms": 0.63, "largest_shares": {"Ga77": 0.19, "Ga107": 0.19, "H286": 0.12, "N62": 0.07}}], "included_correction_for_periodic_images_eV": 0.0}, {"charge": "−1", "net_spin_moment_mu_B": 1, "atoms": [{"atom": "H286", "bonds_angstrom": {"Al106": 1.627, "Al108": 1.665}, "bond_angles_degrees": [143.6], "iao_charge": -0.26}], "new_bonds_angstrom": {"Al106–H286": 1.63, "Al108–H286": 1.67}, "largest_move_of_a_host_atom_angstrom": {"within 5 Å": 0.15, "beyond": 0.05}, "hirshfeld_spins": {"Ga107": 0.18, "Ga77": 0.17, "Al106": 0.08, "Al108": 0.08}, "hyperfine_couplings_MHz": [{"atom": "Ga107", "isotope": "Ga-69", "isotropic": 1512.0, "principal_values": [1464.3, 1474.7, 1597.0]}, {"atom": "Ga77", "isotope": "Ga-69", "isotropic": 1349.3, "principal_values": [1306.8, 1314.5, 1426.7]}, {"atom": "Al108", "isotope": "Al-27", "isotropic": 54.4, "principal_values": [48.1, 49.4, 65.6]}, {"atom": "Al106", "isotope": "Al-27", "isotropic": 46.6, "principal_values": [41.0, 41.6, 57.3]}], "localised_orbitals": [{"eV": 1.12, "spin": "up", "filling": 1.0, "share_on_the_near_atoms": 0.67, "largest_shares": {"H286": 0.16, "Ga77": 0.15, "Ga107": 0.14, "N95": 0.05}}, {"eV": 1.43, "spin": "down", "filling": 1.0, "share_on_the_near_atoms": 0.68, "largest_shares": {"Ga77": 0.17, "Ga107": 0.16, "H286": 0.14, "Al108": 0.05}}, {"eV": 3.32, "spin": "up", "filling": 1.0, "share_on_the_near_atoms": 0.7, "largest_shares": {"Ga107": 0.19, "Ga77": 0.17, "N122": 0.07, "N63": 0.06}}], "included_correction_for_periodic_images_eV": 0.1}, {"charge": "−2", "net_spin_moment_mu_B": 0, "atoms": [{"atom": "H286", "bonds_angstrom": {"Al106": 1.632, "Al108": 1.664}, "bond_angles_degrees": [127.7], "iao_charge": -0.25}], "new_bonds_angstrom": {"Ga77–Al108": 2.75, "Al106–Ga107": 2.81, "Al106–H286": 1.63, "Al108–H286": 1.66}, "largest_move_of_a_host_atom_angstrom": {"within 5 Å": 0.26, "beyond": 0.12}, "localised_orbitals": [{"eV": 1.48, "spin": "both", "filling": 1.0, "share_on_the_near_atoms": 0.67, "largest_shares": {"H286": 0.17, "Ga77": 0.13, "Ga107": 0.13, "Al108": 0.06}}, {"eV": 3.54, "spin": "both", "filling": 1.0, "share_on_the_near_atoms": 0.65, "largest_shares": {"Ga107": 0.18, "Ga77": 0.17, "Al106": 0.07, "Al108": 0.07}}], "included_correction_for_periodic_images_eV": 0.39}], "hydrogen's_vibrations_in_r²SCAN": {"charge": "+2", "harmonic_modes_of_its_H_with_all_other_atoms_held_per_cm": [704, 764, 864], "their_zero_point_energy_eV": {"H": 0.145, "D": 0.102}}, "higher_forms_with_the_passivant": {"charge +4": {"HSE06": [{"eV_higher": 0.27, "net_spin_moment_mu_B": 0, "new_bonds_angstrom": {"N91–H286": 1.03}, "broken_bonds_angstrom": {"N91–Ga120": 2.56}}, {"eV_higher": 0.38, "net_spin_moment_mu_B": 0, "new_bonds_angstrom": {"N123–H286": 1.03}, "broken_bonds_angstrom": {"N123–Ga138": 2.44}}, {"eV_higher": 0.49, "net_spin_moment_mu_B": 0, "new_bonds_angstrom": {"N93–H286": 1.02}, "broken_bonds_angstrom": {"N93–Ga109": 2.55}}]}, "charge +2": {"r²SCAN": [{"eV_higher": 1.2, "net_spin_moment_mu_B": 0, "new_bonds_angstrom": {"N122–H286": 1.04}, "broken_bonds_angstrom": {"Ga107–N122": 2.64}}, {"eV_higher": 1.25, "net_spin_moment_mu_B": 0, "new_bonds_angstrom": {"N95–H286": 1.01, "Al106–Ga107": 2.71, "Ga107–H286": 1.93}, "broken_bonds_angstrom": {"N95–Ga107": 2.84}}, {"eV_higher": 1.4, "net_spin_moment_mu_B": 0, "new_bonds_angstrom": {"N123–H286": 1.04}}, {"eV_higher": 1.57, "net_spin_moment_mu_B": 0, "new_bonds_angstrom": {"N93–H286": 1.02, "Ga109–H286": 1.92}, "broken_bonds_angstrom": {"N93–Ga109": 2.89}}, {"eV_higher": 1.68, "net_spin_moment_mu_B": 0, "new_bonds_angstrom": {"N103–H286": 1.02, "Ga118–H286": 1.92}, "broken_bonds_angstrom": {"N103–Ga118": 2.61}}]}, "charge +1": {"HSE06": [{"eV_higher": 0.19, "net_spin_moment_mu_B": 1, "new_bonds_angstrom": {"Ga77–H286": 1.76, "Al108–H286": 1.81}}], "r²SCAN": [{"eV_higher": 0.18, "net_spin_moment_mu_B": 1, "new_bonds_angstrom": {"Ga77–H286": 1.75, "Al108–H286": 1.82}}, {"eV_higher": 0.97, "net_spin_moment_mu_B": 1, "new_bonds_angstrom": {"N95–H286": 1.01, "Al106–Ga107": 2.54}, "broken_bonds_angstrom": {"N95–Ga107": 2.98}}, {"eV_higher": 1.52, "net_spin_moment_mu_B": 1, "new_bonds_angstrom": {"N63–Al108": 2.2, "Ga77–Al108": 2.47, "N123–H286": 1.02}, "broken_bonds_angstrom": {"Al108–N123": 3.13}}, {"eV_higher": 1.75, "net_spin_moment_mu_B": 1, "new_bonds_angstrom": {"N103–H286": 1.02, "Al106–Ga107": 2.53}, "broken_bonds_angstrom": {"N103–Al106": 2.98}}]}, "charge 0": {"r²SCAN": [{"eV_higher": 0.57, "net_spin_moment_mu_B": 0, "new_bonds_angstrom": {"Ga77–Al108": 2.78, "Al106–H286": 1.64, "Ga107–H286": 1.69}}, {"eV_higher": 0.62, "net_spin_moment_mu_B": 0, "new_bonds_angstrom": {"Ga77–H286": 1.62, "Al106–Ga107": 2.84, "Al108–H286": 1.74}}, {"eV_higher": 1.63, "net_spin_moment_mu_B": 0, "new_bonds_angstrom": {"N95–H286": 1.01, "Al106–Ga107": 2.41}, "broken_bonds_angstrom": {"N95–Ga107": 3.07}}, {"eV_higher": 2.43, "net_spin_moment_mu_B": 0, "new_bonds_angstrom": {"Ga77–Al108": 2.4, "N123–H286": 1.02}, "broken_bonds_angstrom": {"Al108–N123": 3.0}}, {"eV_higher": 2.59, "net_spin_moment_mu_B": 0, "new_bonds_angstrom": {"N93–H286": 1.02, "Ga107–Al108": 2.41}, "broken_bonds_angstrom": {"N93–Al108": 3.01}}]}, "charge −1": {"r²SCAN": [{"eV_higher": 0.52, "net_spin_moment_mu_B": 1, "new_bonds_angstrom": {"Ga77–H286": 1.75, "Al108–H286": 1.82}}]}, "charge −2": {"r²SCAN": [{"eV_higher": 0.43, "net_spin_moment_mu_B": 0, "new_bonds_angstrom": {"Ga77–Ga107": 2.8, "Ga77–H286": 1.85, "Al106–H286": 1.86, "Al108–H286": 1.77}, "broken_bonds_angstrom": {"Al196–O234": 2.53}}]}}, "run_times": ["r²SCAN relaxation in our DFT code, 64 runs (284 to 286 atoms): 55 to 1,036 s each on 16 vCPUs (AMD EPYC, Intel Xeon).", "search of the defect's forms with the learned potential PET-MAD, 6 runs (284 to 286 atoms): 190 to 440 s each on 16 vCPUs (AMD EPYC, Intel Xeon).", "r²SCAN single point with a search for lower states in our DFT code, 10 runs (284 to 286 atoms): 111 to 347 s each on 16 vCPUs (AMD EPYC, Intel Xeon).", "r²SCAN rough single points on the proposed forms in our DFT code, 18 runs (284 to 286 atoms): 80 to 211 s each on 16 vCPUs (AMD EPYC, AMD EPYC 9755, Intel Xeon, Intel Xeon 6975P-C).", "relaxations with a learned potential, and not DFT, 28 runs (284 to 286 atoms): 5 to 17 s each on one shared H100.", "HSE06 relaxation in our DFT code, 5 runs (285 to 286 atoms): 204 to 664 s each on 16 vCPUs (AMD EPYC, Intel Xeon).", "HSE06 single point with a search for lower states in our DFT code, 6 runs (284 to 285 atoms): 33 to 45 s each on one H200.", "HSE06 relaxation in our DFT code, 7 runs (284 atoms): 13 to 28 s each on one H200.", "r²SCAN relaxation in our DFT code, 44 runs (284 to 285 atoms): 11 to 29 s each on one H100.", "r²SCAN single point with a search for lower states in our DFT code, 5 runs (285 atoms): 12 to 25 s each on one H100.", "HSE06 relaxation in our DFT code, 11 runs (285 atoms): 17 to 30 s each on one H100.", "HSE06 single point with a search for lower states in our DFT code, 8 runs (285 to 286 atoms): 36 to 55 s each on one H100.", "HISS single point with a search for lower states in our DFT code, 6 runs (284 to 285 atoms): 48 to 60 s each on one H200.", "TASK single point with a search for lower states in our DFT code, 6 runs (284 to 285 atoms): 141 to 583 s each on 16 vCPUs (AMD EPYC, Intel Xeon).", "HISS single point with a search for lower states in our DFT code, 7 runs (285 atoms): 51 to 75 s each on one H100.", "TASK single point with a search for lower states in our DFT code, 7 runs (285 atoms): 12 to 22 s each on one H100.", "r²SCAN displacements of hydrogen in our DFT code (285 atoms): 342 s on 16 vCPUs (AMD EPYC 9755).", "HSE06 relaxation in our DFT code, 2 runs (286 atoms): 295 to 306 s each on 32 vCPUs (AMD EPYC).", "HSE06 single point with a search for lower states in our DFT code, 2 runs (286 atoms): 2,241 to 2,743 s each on 32 vCPUs (Intel Xeon)."]}